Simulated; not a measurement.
{"formula": "C6H6FeN3O2S", "space_group": "P-1", "property": "orbital make-up of the electronic states", "method": {"name": "r²SCAN+rVV10, with Löwdin's projections of the states", "program": "our DFT code", "known_error": "In our tests on 61 crystals, our DFT code and VASP agreed within 0.05 eV on a centre and 1 point on a share nine times in ten, but another choice of orbitals often changes a share by 10 to 60% of itself, and typically moves a centre by 0.1 eV, or by 0.3 for an early metal's d and 0.7 for a metal's p."}, "notes": ["Our DFT code projects the states on free atoms' orbitals, made orthogonal by Löwdin's method, and our own script averages over energy, so counts and shares are approximate.", "A shell's centre is the mean energy of the middle 80% of its filled states, over all its element's atoms, and its marks are the means around their 10% and 90% points. Its count includes its share of the bonds, so a formally empty shell has one too.", "What a shell has below the lowest energy that is counted, as in the 2s bands of N, O and F, is left out, so its count can be short.", "Energies are from the valence-band top, and states are counted down to −12 eV. A shell may have gaps between its marks, so its centre is a mean and needn't be a level. Weight in a distant band can pull a mark far out, and the centre too.", "The shares of the highest filled and the lowest empty state are means over any states that are degenerate with them. Those within 0.3 eV can differ, since a flatter band nearby can outweigh that state.", "The rest of the states lies in shells that aren't named, such as most elements' outer s, or in no orbital, as between the atoms. Most metals' empty p shells aren't projected on, so their neighbours' counts and shares take in part of that weight."], "caution": "The crystal's structure or ground state is in some doubt; see the notes after the results.", "values": {"filled_shells": {"Fe 3d": {"electrons_per_atom": 6.5, "centre_eV": -1.84, "lower_mark_eV": -5.9, "upper_mark_eV": -0.4}, "C 2p": {"electrons_per_atom": 2.8, "centre_eV": -4.92, "lower_mark_eV": -9.0, "upper_mark_eV": -1.4}, "O 2p": {"electrons_per_atom": 3.9, "centre_eV": -6.17, "lower_mark_eV": -8.3, "upper_mark_eV": -0.9}, "N 2p": {"electrons_per_atom": 3.1, "centre_eV": -5.5, "lower_mark_eV": -8.7, "upper_mark_eV": -0.9}, "H 1s": {"electrons_per_atom": 0.7, "centre_eV": -5.44, "lower_mark_eV": -9.4, "upper_mark_eV": -3.3}, "S 3p": {"electrons_per_atom": 4.2, "centre_eV": -3.57, "lower_mark_eV": -6.5, "upper_mark_eV": -0.8}}, "shares_within_0.3_eV_of_the_valence_band_top_percent": {"Fe 3d": 26, "O 2p": 22, "N 2p": 20, "S 3p": 18, "C 2p": 8, "the rest": 6}, "shares_within_0.3_eV_of_the_conduction_band_bottom_percent": {"Fe 3d": 54, "S 3p": 30, "N 2p": 4, "C 2p": 4, "O 2p": 2, "the rest": 6}, "shares_of_the_highest_filled_state_percent": {"S 3p": 26, "O 2p": 23, "N 2p": 22, "Fe 3d": 13, "C 2p": 12, "the rest": 4}, "shares_of_the_lowest_empty_state_percent": {"Fe 3d": 54, "S 3p": 29, "C 2p": 4, "N 2p": 3, "O 2p": 2, "the rest": 7}}, "structure": {"cell": {"a": 6.343, "b": 6.827, "c": 10.463, "alpha": 73.65, "beta": 86.89, "gamma": 71.43}, "sites": [["Fe", "2i", 0.1132, 0.4719, 0.3957], ["C", "2i", 0.2749, 0.0766, 0.6834], ["C", "2i", 0.2769, 0.7486, 0.0254], ["C", "2i", 0.3581, 0.8618, 0.8983], ["C", "2i", 0.3509, 0.0423, 0.2356], ["C", "2i", 0.4189, 0.1478, 0.1152], ["C", "2i", 0.4936, 0.0728, 0.6598], ["O", "2i", 0.0925, 0.503, 0.8391], ["O", "2i", 0.4387, 0.5811, 0.65], ["N", "2i", 0.0221, 0.5177, 0.7354], ["N", "2i", 0.2074, 0.9738, 0.7975], ["N", "2i", 0.3775, 0.4442, 0.3817], ["H", "2i", 0.1964, 0.6397, 0.0065], ["H", "2i", 0.1783, 0.0472, 0.2475], ["H", "2i", 0.1524, 0.863, 0.0681], ["H", "2i", 0.3013, 0.2368, 0.0317], ["H", "2i", 0.4135, 0.6571, 0.0988], ["H", "2i", 0.4576, 0.8444, 0.4351], ["S", "2i", 0.0491, 0.2188, 0.5605]], "relaxed_in": "r²SCAN+rVV10", "starting_structure": "a measured one from the Crystallography Open Database"}, "ground_state": {"method": "r²SCAN+rVV10", "program": "our DFT code", "energy_above_hull_meV_per_atom": 400, "magnetic_order": "none"}, "notes_on_the_results": {"notes": ["The remaining notes are on the crystal's structure and ground state.", "Its volume ends 5% smaller than in the measured structure from which it began. The calculation leaves out thermal and zero-point expansion.", "In our tests on crystals of molecules, so narrow a gap in r²SCAN+rVV10 was typically 40 to 50% narrower than HSE06's."]}, "run_times": {"this_property": ["Our DFT code, r²SCAN+rVV10 single point with density of states (38 atoms, 48 k-points, 486-point k-mesh for the density of states): 87 s on 16 vCPUs (AMD EPYC)."]}}